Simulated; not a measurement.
{"formula": "C12H12BiI3N2", "space_group": "P-1", "property": "band gap under pressure", "method": {"name": "r²SCAN+rVV10, from cells of slightly less and more volume with the shape and atoms relaxed, at 0 K", "program": "dft", "known_error": "In our tests of r²SCAN on nine mostly stiff crystals without moments, the gap's dE/d ln V was on average 1.0 eV from the measured one and its dE/dP 7 meV per GPa, though a soft crystal's error per GPa can be many times that."}, "notes": ["Its molecules, chains or layers are only weakly bound to one another, so the modulus, and any slope per GPa, is rough.", "The slopes leave out spin–orbit coupling, which can change them.", "The remaining notes are on the crystal's structure and ground state.", "Without spin–orbit coupling, the gap in r²SCAN+rVV10 of a compound of Pb, Bi or Po can be far wider than the real one, as it is in PbTe and Bi₂Te₃.", "With spin–orbit coupling a gap in r²SCAN+rVV10 is usually too narrow, so it needn't be nearer the real one than the gap without."], "caution": "The crystal's structure or ground state is in some doubt; see the notes after the results.", "structure": {"cell": {"a": 9.194, "b": 9.843, "c": 10.822, "alpha": 67.88, "beta": 71.73, "gamma": 83.58}, "sites": [["N", "2i", 0.1224, 0.142, 0.1962], ["N", "2i", 0.2683, 0.2307, 0.7271], ["H", "2i", 0.0062, 0.6812, 0.8864], ["H", "2i", 0.1146, 0.4013, 0.6969], ["H", "2i", 0.1709, 0.5054, 0.0928], ["H", "2i", 0.2626, 0.9789, 0.2807], ["H", "2i", 0.2952, 0.5885, 0.6666], ["H", "2i", 0.2907, 0.4943, 0.3553], ["H", "2i", 0.3671, 0.7502, 0.2788], ["H", "2i", 0.4233, 0.5581, 0.0999], ["H", "2i", 0.4368, 0.0747, 0.7519], ["H", "2i", 0.4221, 0.3502, 0.3933], ["H", "2i", 0.4467, 0.5871, 0.8604], ["H", "2i", 0.4511, 0.1507, 0.2663], ["C", "2i", 0.0975, 0.2865, 0.145], ["C", "2i", 0.1965, 0.3895, 0.1336], ["C", "2i", 0.23, 0.3717, 0.7035], ["C", "2i", 0.248, 0.0966, 0.2374], ["C", "2i", 0.3272, 0.3432, 0.1774], ["C", "2i", 0.3317, 0.4756, 0.686], ["C", "2i", 0.3522, 0.1928, 0.2294], ["C", "2i", 0.4105, 0.1896, 0.7332], ["C", "2i", 0.4081, 0.459, 0.3187], ["C", "2i", 0.4353, 0.4487, 0.174], ["C", "2i", 0.4802, 0.4341, 0.6925], ["C", "2i", 0.4814, 0.7128, 0.2835], ["Bi", "2i", 0.0714, 0.0459, 0.7656], ["I", "2i", 0.0173, 0.7321, 0.4686], ["I", "2i", 0.1935, 0.8338, 0.0251], ["I", "2i", 0.3007, 0.9038, 0.599]], "relaxed_in": "r²SCAN+rVV10", "starting_structure": "a measured one from the Crystallography Open Database"}, "values": {"gap_slope_with_pressure_meV_per_GPa": -314, "gap_slope_with_log_volume_eV": 2.63, "least_direct_gap_slope_with_log_volume_eV": 2.63, "hydrostatic_bulk_modulus_GPa": 8.4}, "ground_state": {"method": "r²SCAN+rVV10", "program": "dft", "energy_above_hull_meV_per_atom": 170, "band_gap_eV": 2.67, "band_gap_with_spin_orbit_eV": 2.26, "magnetic_order": "none"}, "notes_on_the_results": {"notes": ["With 2% less and more volume (steps of 0.02 in ln V), and the shape and atoms relaxed, the pressure changes by +0.18 and −0.16 GPa, which is a bulk modulus of 8.4 GPa. Each 1% of volume changes a by 0.29%, b by 0.12% and c by 0.50%, and the angles too.", "The r²SCAN+rVV10 gap changes by −54 meV when squeezed and by +52 meV when stretched, so dE/d ln V is 2.63 eV and dE/dP is −313.6 meV per GPa.", "The gap stays direct, so the least direct gap has nearly the same slope.", "The remaining notes are on the crystal's structure and ground state.", "The ground state's band edges weren't searched for again with spin–orbit coupling, so its gap with that may be too wide."]}, "run_times": {"this_property": ["r²SCAN+rVV10 relaxation in a fixed cell, 11 runs (60 atoms, 48 k-points): from 21 s (1 step) to 5.0 min (10 steps) on 16 vCPUs, summing to 24 min.", "r²SCAN+rVV10 single point with band energies, 3 runs (60 atoms, 12 k-points, bands at 64 k-points): 39 to 60 s each on 16 vCPUs (Intel Xeon), summing to 2.5 min.", "Together these used 7.2 vCPU-hours."]}}